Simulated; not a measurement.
{"formula": "CeFe4P12", "space_group": "Im-3", "property": "elastic stiffness", "method": {"name": "r²SCAN, from the stresses under strains of about 1% with the atoms relaxed, at 0 K", "program": "dft", "known_error": "In our tests of r²SCAN on semiconductors and insulators without moments, the bulk modulus was typically 6% from the measured one (167 crystals), and the shear modulus 4%, mostly too high (57)."}, "notes": ["The constants are the independent ones, in Voigt's notation.", "The first three moduli are a polycrystal's, as Hill's means of Reuss's and Voigt's bounds, and they give the sound speeds and the Debye temperature. The hydrostatic bulk modulus is a single crystal's, in the limit of zero pressure. The minimum conductivity is Cahill's estimate of what vibrations alone would carry in the same solid fully disordered, at high temperature, and isn't the crystal's.", "An elastically stable crystal can still have unstable vibrations.", "The remaining notes are on the crystal's structure and ground state.", "r²SCAN leaves the 4f electron of trivalent Ce at the Fermi level, which can make an insulator a metal. A partly filled 4f shell has several states in r²SCAN, and a calculation can end in one that is up to 0.1 eV per atom above the lowest."], "structure": {"cell": {"a": 7.761}, "sites": [["Ce", "2a", 0, 0, 0], ["Fe", "8c", 0.25, 0.25, 0.25], ["P", "24g", 0, 0.151, 0.3513]], "relaxed_in": "r²SCAN", "starting_structure": "a calculated one from the Materials Project"}, "values": {"bulk_modulus_GPa": 169, "shear_modulus_GPa": 145, "young_modulus_GPa": 339, "poisson_ratio": 0.17, "elastically_stable": true, "elastic_constants_GPa": {"C11": 375, "C12": 65.6, "C44": 140}, "density_g_per_cm3": 5.22, "hydrostatic_bulk_modulus_GPa": 169, "bulk_modulus_bounds_GPa": [169, 169], "shear_modulus_bounds_GPa": [145, 146], "universal_anisotropy_index": 0.01, "bulk_over_shear_modulus": 1.16, "young_moduli_along_x_y_z_GPa": [355, 355, 355], "linear_compressibilities_along_x_y_z_per_TPa": [1.98, 1.98, 1.98], "longitudinal_sound_speed_km_per_s": 8.33, "transverse_sound_speed_km_per_s": 5.28, "mean_sound_speed_km_per_s": 5.8, "debye_temperature_K": 721, "minimum_lattice_thermal_conductivity_W_per_m_K": 1.8}, "measured": ["Measured: bulk modulus 162 GPa (filled skutterudite, high-pressure X-ray diffraction)."], "ground_state": {"method": "r²SCAN", "program": "dft", "energy_above_hull_meV_per_atom": 0, "magnetic_order": "none"}, "notes_on_the_results": {"notes": ["The remaining notes are on the crystal's structure and ground state.", "At its size, the gap in r²SCAN is typically 20 to 40% too narrow, by our tests, and can be under half the real one."]}, "run_times": {"this_property": ["r²SCAN relaxation in a fixed cell for the elastic constants, 2 runs (17 atoms, 6×6×6 k-mesh, 4 steps): 57 to 84 s each on 16 vCPUs (AMD EPYC)."]}}